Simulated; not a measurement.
{"material": "amorphous SiO₂/largely crystalline HfO₂ with an oxide layer of 50% Ba and 50% Po", "family": "dipole layers between amorphous silica and largely crystalline hafnia", "design": {"dopant": "Ba", "codopant": "Po", "share": 50}, "added_cations_1e14_per_cm2": {"Ba": 3.63, "Po": 3.63}, "method": "Learned potentials made this structure. NEP89 quenched the two films, and PET-MAD relaxed them, and then, with every mass set to 25 u, melted the middle of the stack at 5000 K, held it at 3200 K for 4.5 ps, cooled it to 1400 K in 9 ps and then to 100 K, and relaxed it. r²SCAN at 500 eV (PAW, Γ point, dipole correction) then relaxed it for up to 12 steps, towards 0.12 eV/Å. Atoms tagged 0 stayed where the potentials put them, and those tagged 2 moved as one body. The undoped stacks' and crystalline oxides' values were calculated beforehand in the DFT code, with the same PAW files. A threshold shift is the vacuum step of a blank, which is the same stack with a layer of HfO₂, less this stack's.", "check_against_measurements": "This method missed its check: for six elements, differences between mean shifts were 0.32 V off, where 0.25 was allowed and predicting no change gives 0.44. That supports a large change's direction, and not its size. The other quantities are unchecked. No measured shift was compared for Ba. No measured shift was compared for Po.", "limits": "There is no silicon channel, gate metal or fixed charge, and the layer was put at the interface by hand. The potentials have no explicit long-range electrostatics. PET-MAD's energies favour large dipoles more than r²SCAN's do, so it probably exaggerates differences between layers. The slab's free faces can set its gap. The melt's height is fixed by an assumed volume for each oxide, which the added thickness mostly repeats.", "note": "This is one small glass. Its step scatters from glass to glass by 0.6 to 1.2 V, depending on the layer, so only the mean of many is a prediction. A state's shares are as the DFT code divides it among the atoms, and another division would give other shares.", "zero_of_the_shifts": "The blank only adds HfO₂ to HfO₂, which should shift nothing, yet its vacuum step lies 0.26 ± 0.05 V from that of the stack with no layer, for an unknown cause. So the zero of these shifts is unsure by about that much, and those from the blank were mostly more negative than the measured ones.", "threshold_shift_of_all_cells_V": {"mean": -1.152, "standard_error": 0.073, "cells": 127, "mean_from_the_stack_with_no_layer": -0.888}, "r2SCAN": {"vacuum_step_hafnia_less_silica_eV": -1.529, "slab_gap_eV": 2.483, "highest_filled_state_shares": {"O": 0.95, "Si": 0.05, "Hf": 0.0, "Ba": 0.01, "Po": 0.0}, "lowest_empty_state_shares": {"O": 0.49, "Si": 0.01, "Hf": 0.04, "Ba": 0.01, "Po": 0.46}, "threshold_shift_V": 0.14, "largest_force_left_eV_per_angstrom": 0.106, "dopants": {"Ba": {"effective_coordination_number": 5.61, "oxygen_bond_angstrom": 2.734, "share_of_its_oxygens_on_Si": 0.45, "share_of_its_oxygens_on_Hf": 0.45}, "Po": {"effective_coordination_number": 4.13, "oxygen_bond_angstrom": 2.134, "share_of_its_oxygens_on_Si": 0.27, "share_of_its_oxygens_on_Hf": 0.47}}, "Si_O_Si_bridges": 42, "oxygens_on_one_Si": 12, "O_O_bonds": 0}, "structure_from_the_learned_potentials": {"cell_angstrom": [10.5, 10.5, 29.0], "elements": "O O O Si O O Si Si O O O O O O Si O O Si Si O O O Si O O Si Si Si Si O O O Si Si O O O O O O O O O Si O Si O O O O O O Si Si Si O Si O Si O Si O O Si O Si Si O O O O O O O Hf O O O Hf O O O Hf O O O O Hf Hf Hf O Hf Hf Hf O Hf Hf O Hf O Hf Hf O O O Hf Hf O O O O O Hf O O O Hf O O O Hf Hf O Hf O Hf Hf O O O O O O O O O Hf O O O O O O O Ba Po O O O O O O O Po Ba O Ba O O Po Ba Po O O", "tags": "00101011101100111000011000001111010101111000110011001100011111110000110021212221121112122211212111211121221221111212221222212111111222112222121211111111111111111111", "positions_angstrom": [[1.993, 1.491, 8.67], [4.124, 2.274, 7.273], [10.177, 8.002, 12.373], [9.264, 4.665, 5.748], [8.7, 9.075, 9.902], [5.684, 2.677, 5.241], [4.698, 9.507, 9.302], [0.974, 4.98, 10.822], [8.102, 1.063, 10.046], [8.797, 4.752, 7.303], [6.832, 7.232, 10.67], [0.687, 5.68, 9.349], [2.145, 7.383, 7.733], [10.11, 0.345, 8.425], [5.383, 4.056, 9.815], [8.914, 4.492, 14.029], [1.79, 3.653, 10.701], [0.971, 0.713, 7.662], [4.201, 2.12, 5.667], [4.209, 0.537, 5.305], [8.827, 8.846, 5.758], [2.159, 8.742, 12.359], [8.663, 10.428, 9.012], [0.707, 1.694, 6.379], [6.186, 9.282, 5.737], [2.077, 8.446, 6.5], [9.853, 7.606, 6.068], [4.667, 9.713, 6.125], [3.685, 8.52, 12.983], [1.618, 6.271, 11.675], [6.286, 3.013, 10.75], [6.437, 4.552, 8.677], [0.854, 7.152, 8.697], [7.875, 2.517, 10.703], [7.365, 2.613, 7.372], [3.979, 3.353, 9.392], [4.688, 10.034, 7.714], [3.621, 10.256, 10.148], [8.498, 2.696, 12.176], [0.929, 8.175, 9.987], [3.562, 7.564, 14.286], [10.065, 7.369, 7.694], [2.804, 2.816, 5.094], [7.881, 3.848, 8.29], [6.168, 9.686, 10.089], [5.206, 1.253, 19.183], [1.689, 9.894, 7.105], [1.978, 3.761, 7.371], [0.395, 2.804, 13.55], [4.986, 5.395, 10.677], [3.549, 8.567, 5.824], [7.71, 10.076, 7.761], [1.087, 7.798, 11.57], [9.726, 3.638, 12.859], [2.926, 2.761, 8.24], [8.186, 3.61, 5.075], [1.425, 3.113, 5.985], [4.58, 7.822, 9.347], [7.342, 8.781, 10.748], [4.117, 8.439, 16.797], [5.204, 7.018, 10.604], [3.671, 1.158, 15.81], [4.078, 10.03, 13.401], [8.912, 8.514, 13.273], [9.304, 6.249, 5.332], [7.235, 2.443, 5.75], [7.643, 9.903, 6.151], [7.726, 0.898, 5.459], [8.646, 3.484, 9.637], [10.1, 4.712, 11.695], [0.268, 4.088, 5.415], [0.856, 7.983, 5.516], [8.144, 4.781, 23.872], [9.091, 6.619, 18.535], [1.6, 3.028, 23.496], [8.679, 2.596, 17.99], [8.142, 1.282, 23.868], [0.128, 10.029, 22.111], [9.515, 8.278, 22.398], [4.01, 8.27, 20.156], [4.041, 1.589, 20.284], [0.126, 3.03, 22.109], [5.01, 4.676, 18.309], [9.27, 9.875, 18.094], [9.102, 4.578, 20.181], [2.851, 10.036, 21.913], [6.724, 8.207, 20.168], [1.601, 10.029, 23.498], [1.601, 6.528, 23.492], [6.851, 6.529, 23.5], [5.806, 2.58, 18.448], [2.437, 3.148, 19.797], [4.267, 8.281, 22.395], [2.662, 10.011, 19.765], [2.895, 8.281, 23.864], [5.234, 8.274, 18.455], [7.596, 6.385, 19.801], [6.246, 6.515, 18.249], [6.847, 3.028, 23.497], [1.371, 4.855, 20.166], [7.683, 2.831, 19.751], [10.391, 4.926, 18.648], [0.452, 1.28, 23.925], [8.329, 7.321, 14.232], [2.895, 4.778, 23.863], [9.514, 1.279, 22.397], [0.042, 1.176, 18.472], [5.704, 8.283, 23.925], [5.377, 3.028, 22.107], [9.421, 9.642, 14.348], [9.192, 1.223, 20.151], [0.778, 3.097, 18.445], [7.883, 9.808, 19.75], [2.853, 6.531, 21.909], [4.519, 2.572, 13.478], [5.379, 6.531, 22.11], [4.262, 1.278, 22.397], [0.454, 4.782, 23.922], [9.368, 8.461, 20.286], [8.102, 10.03, 21.914], [6.85, 10.029, 23.497], [9.513, 4.78, 22.397], [8.145, 8.279, 23.87], [3.572, 6.646, 16.083], [0.454, 8.276, 23.923], [2.58, 6.5, 19.838], [0.064, 8.204, 18.635], [6.822, 9.428, 17.971], [4.639, 7.664, 11.984], [4.447, 10.414, 18.622], [3.374, 3.484, 18.099], [8.101, 6.529, 21.914], [0.129, 6.529, 22.103], [5.702, 4.779, 23.922], [6.607, 0.962, 20.015], [3.985, 4.801, 20.24], [4.266, 4.779, 22.393], [5.701, 1.279, 23.923], [2.848, 3.025, 21.91], [2.893, 1.281, 23.873], [9.893, 4.768, 16.594], [8.099, 3.033, 21.913], [1.558, 1.225, 19.917], [5.381, 10.03, 22.104], [2.681, 1.492, 11.588], [8.7, 2.464, 15.85], [3.734, 6.368, 18.208], [4.824, 5.127, 16.17], [1.339, 9.917, 18.167], [10.267, 7.982, 16.443], [7.787, 0.621, 15.973], [1.13, 6.507, 18.328], [1.8, 5.852, 15.675], [10.231, 6.128, 15.126], [1.825, 9.834, 15.514], [6.63, 4.565, 19.725], [6.191, 4.736, 13.718], [1.531, 8.3, 20.078], [6.688, 2.809, 15.314], [5.254, 1.118, 14.62], [2.094, 3.188, 15.748], [8.332, 9.176, 16.215], [7.733, 9.095, 12.303], [0.15, 1.316, 16.469]]}, "structure_after_r2SCAN": {"cell_angstrom": [10.5, 10.5, 29.0], "elements": "O O O Si O O Si Si O O O O O O Si O O Si Si O O O Si O O Si Si Si Si O O O Si Si O O O O O O O O O Si O Si O O O O O O Si Si Si O Si O Si O Si O O Si O Si Si O O O O O O O Hf O O O Hf O O O Hf O O O O Hf Hf Hf O Hf Hf Hf O Hf Hf O Hf O Hf Hf O O O Hf Hf O O O O O Hf O O O Hf O O O Hf Hf O Hf O Hf Hf O O O O O O O O O Hf O O O O O O O Ba Po O O O O O O O Po Ba O Ba O O Po Ba Po O O", "tags": "00101011101100111000011000001111010101111000110011001100011111110000110021212221121112122211212111211121221221111212221222212111111222112222121211111111111111111111", "positions_angstrom": [[1.993, 1.491, 8.67], [4.124, 2.274, 7.273], [10.094, 7.897, 12.382], [9.264, 4.665, 5.748], [8.699, 9.024, 9.856], [5.684, 2.677, 5.241], [4.662, 9.437, 9.258], [0.861, 4.894, 10.77], [8.075, 0.991, 10.032], [8.797, 4.752, 7.303], [6.842, 7.179, 10.562], [0.667, 5.66, 9.318], [2.145, 7.383, 7.733], [10.11, 0.345, 8.425], [5.368, 4.021, 9.778], [8.576, 4.499, 13.854], [1.639, 3.546, 10.655], [0.971, 0.713, 7.662], [4.201, 2.12, 5.667], [4.209, 0.537, 5.305], [8.827, 8.846, 5.758], [2.095, 8.534, 12.462], [8.671, 10.396, 8.994], [0.707, 1.694, 6.379], [6.186, 9.282, 5.737], [2.077, 8.446, 6.5], [9.853, 7.606, 6.068], [4.667, 9.713, 6.125], [3.681, 8.335, 12.94], [1.514, 6.13, 11.69], [6.232, 2.94, 10.688], [6.432, 4.549, 8.669], [0.854, 7.152, 8.697], [7.809, 2.441, 10.651], [7.365, 2.613, 7.372], [3.936, 3.36, 9.401], [4.688, 10.034, 7.714], [3.545, 10.097, 10.129], [8.399, 2.576, 12.134], [0.916, 8.117, 10.032], [3.748, 7.198, 14.107], [10.065, 7.369, 7.694], [2.804, 2.816, 5.094], [7.881, 3.848, 8.29], [6.127, 9.639, 10.036], [4.78, 1.042, 18.998], [1.689, 9.894, 7.105], [1.978, 3.761, 7.371], [0.143, 2.882, 13.59], [4.985, 5.354, 10.653], [3.549, 8.567, 5.824], [7.71, 10.076, 7.761], [1.019, 7.666, 11.598], [9.499, 3.644, 12.783], [2.926, 2.761, 8.24], [8.186, 3.61, 5.075], [1.425, 3.113, 5.985], [4.612, 7.747, 9.21], [7.312, 8.738, 10.655], [3.624, 8.268, 16.647], [5.218, 6.968, 10.487], [3.389, 1.097, 15.64], [4.008, 9.824, 13.44], [8.789, 8.465, 13.192], [9.304, 6.249, 5.332], [7.235, 2.443, 5.75], [7.643, 9.903, 6.151], [7.726, 0.898, 5.459], [8.616, 3.426, 9.633], [9.952, 4.678, 11.614], [0.268, 4.088, 5.415], [0.856, 7.983, 5.516], [7.675, 4.558, 23.679], [8.668, 6.398, 18.324], [1.131, 2.805, 23.303], [8.296, 2.513, 17.799], [7.673, 1.059, 23.674], [-0.34, 9.807, 21.917], [9.046, 8.056, 22.204], [3.566, 8.047, 19.962], [3.609, 1.38, 20.087], [-0.342, 2.808, 21.916], [4.599, 4.448, 18.138], [8.872, 9.695, 17.922], [8.653, 4.371, 19.998], [2.383, 9.813, 21.72], [6.265, 8.007, 19.97], [1.132, 9.806, 23.305], [1.132, 6.305, 23.298], [6.383, 6.306, 23.306], [5.404, 2.358, 18.26], [2.003, 2.936, 19.626], [3.798, 8.058, 22.201], [2.236, 9.787, 19.585], [2.426, 8.058, 23.671], [4.818, 8.071, 18.276], [7.174, 6.188, 19.597], [5.844, 6.32, 18.031], [6.379, 2.806, 23.303], [0.925, 4.651, 19.983], [7.257, 2.633, 19.553], [9.965, 4.703, 18.474], [-0.017, 1.057, 23.731], [8.108, 7.289, 14.107], [2.426, 4.556, 23.669], [9.046, 1.056, 22.204], [-0.355, 0.975, 18.306], [5.235, 8.06, 23.731], [4.908, 2.805, 21.913], [9.263, 9.58, 14.287], [8.749, 1.018, 19.946], [0.381, 2.892, 18.27], [7.443, 9.599, 19.557], [2.384, 6.308, 21.715], [4.259, 2.47, 13.302], [4.91, 6.308, 21.917], [3.793, 1.056, 22.203], [-0.015, 4.559, 23.729], [8.9, 8.222, 20.081], [7.634, 9.807, 21.72], [6.381, 9.806, 23.303], [9.044, 4.557, 22.204], [7.676, 8.056, 23.677], [3.265, 6.446, 15.898], [-0.015, 8.054, 23.73], [2.156, 6.282, 19.642], [-0.349, 7.984, 18.456], [6.424, 9.209, 17.75], [4.62, 7.651, 11.82], [4.036, 10.192, 18.451], [2.975, 3.25, 17.947], [7.632, 6.306, 21.721], [-0.34, 6.306, 21.909], [5.234, 4.556, 23.728], [6.172, 0.744, 19.834], [3.537, 4.587, 20.059], [3.797, 4.556, 22.199], [5.232, 1.056, 23.73], [2.379, 2.802, 21.716], [2.425, 1.058, 23.679], [9.593, 4.607, 16.391], [7.63, 2.81, 21.719], [1.129, 1.005, 19.75], [4.912, 9.808, 21.91], [2.56, 1.37, 11.501], [8.405, 2.331, 15.675], [3.343, 6.156, 18.023], [4.417, 4.846, 16.031], [0.931, 9.708, 17.995], [9.885, 7.824, 16.306], [7.477, 0.509, 15.818], [0.715, 6.283, 18.126], [1.482, 5.81, 15.376], [9.897, 6.015, 14.972], [1.549, 9.726, 15.392], [6.198, 4.368, 19.536], [5.801, 4.728, 13.626], [1.092, 8.082, 19.9], [6.416, 2.778, 15.191], [5.006, 1.093, 14.513], [1.778, 3.093, 15.628], [8.01, 9.066, 16.036], [7.66, 9.081, 12.207], [-0.214, 1.147, 16.31]]}, "run_times": ["melt and quench of 2 cells with the learned potential PET-MAD, 64 runs (164 atoms): 2,503 to 6,316 s each on 4 vCPUs (AMD EPYC, Intel Xeon).", "r²SCAN relaxation, 127 runs (164 atoms): 469 to 2,619 s each on 16 vCPUs (AMD EPYC, Intel Xeon).", "HSE06 single point, 4 runs (164 atoms): 750 to 1,124 s each on 16 vCPUs (AMD EPYC, Intel Xeon)."]}